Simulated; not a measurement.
{"formula": "Li4Ge3SiO10", "space_group": "P1", "property": "orbital make-up of the electronic states", "method": {"name": "r²SCAN, with Löwdin's projections of the states", "program": "our DFT code", "known_error": "In our tests on 61 crystals, our DFT code and VASP agreed within 0.05 eV on a centre and 1 point on a share nine times in ten, but another choice of orbitals often changes a share by 10 to 60% of itself, and typically moves a centre by 0.1 eV, or by 0.3 for an early metal's d and 0.7 for a metal's p."}, "notes": ["Our DFT code projects the states on free atoms' orbitals, made orthogonal by Löwdin's method, and our own script averages over energy, so counts and shares are approximate.", "A shell's centre is the mean energy of the middle 80% of its filled states, over all its element's atoms, and its marks are the means around their 10% and 90% points. Its count includes its share of the bonds, so a formally empty shell has one too.", "What a shell has below the lowest energy that is counted, as in the 2s bands of N, O and F, is left out, so its count can be short.", "Energies are from the valence-band top, and states are counted down to −12 eV, or −17 for Ge 4s. A shell may have gaps between its marks, so its centre is a mean and needn't be a level. Weight in a distant band can pull a mark far out, and the centre too.", "The shares of the highest filled and the lowest empty state are means over any states that are degenerate with them. Those within 0.3 eV can differ, since a flatter band nearby can outweigh that state.", "The remaining notes are on the crystal's structure and ground state.", "The gap in r²SCAN is typically 20 to 30% too narrow, by our tests."], "caution": "Some of these results are doubtful; see the notes after them.", "values": {"filled_shells": {"Ge 4s": {"electrons_per_atom": 0.6, "centre_eV": -7.27, "lower_mark_eV": -11.4, "upper_mark_eV": -4.0}, "Ge 4p": {"electrons_per_atom": 1.0, "centre_eV": -3.88, "lower_mark_eV": -6.2, "upper_mark_eV": -1.5}, "Si 3p": {"electrons_per_atom": 0.9, "centre_eV": -3.87, "lower_mark_eV": -6.5, "upper_mark_eV": -1.4}, "O 2p": {"electrons_per_atom": 5.1, "centre_eV": -2.03, "lower_mark_eV": -5.6, "upper_mark_eV": -0.3}}, "shares_within_0.3_eV_of_the_valence_band_top_percent": {"O 2p": 96, "Ge 4p": 1, "the rest": 2}, "shares_within_0.3_eV_of_the_conduction_band_bottom_percent": {"Ge 4s": 24, "O 2p": 15, "Ge 4p": 2, "the rest": 59}, "shares_of_the_highest_filled_state_percent": {"O 2p": 97, "Ge 4p": 1, "the rest": 2}, "shares_of_the_lowest_empty_state_percent": {"Ge 4s": 23, "O 2p": 12, "Ge 4p": 2, "the rest": 63}}, "structure": {"cell": {"a": 4.926, "b": 6.007, "c": 7.911, "alpha": 89.57, "beta": 72.11, "gamma": 89.92}, "sites": [["Li", "1a", 0, 0, 0], ["Li", "1a", 0.1092, 0.7079, 0.7738], ["Li", "1a", 0.4979, 0.703, 0.005], ["Li", "1a", 0.6097, 0.0005, 0.7787], ["Ge", "1a", 0.4052, 0.1905, 0.1867], ["Ge", "1a", 0.687, 0.5052, 0.6057], ["Ge", "1a", 0.9085, 0.5094, 0.1785], ["Si", "1a", 0.1875, 0.1961, 0.6072], ["O", "1a", 0.015, 0.0199, 0.7496], ["O", "1a", 0.0257, 0.4429, 0.6316], ["O", "1a", 0.2304, 0.1101, 0.4058], ["O", "1a", 0.2738, 0.4606, 0.1562], ["O", "1a", 0.3721, 0.0074, 0.032], ["O", "1a", 0.5027, 0.245, 0.6341], ["O", "1a", 0.5086, 0.6931, 0.7585], ["O", "1a", 0.7285, 0.6058, 0.3916], ["O", "1a", 0.7736, 0.2384, 0.1572], ["O", "1a", 0.8772, 0.6923, 0.0213]], "relaxed_in": "r²SCAN", "starting_structure": "a calculated one from the Alexandria database"}, "ground_state": {"method": "r²SCAN", "program": "our DFT code", "energy_above_hull_meV_per_atom": 17, "magnetic_order": "none"}, "notes_on_the_results": {"notes": ["The rest of the states lies in shells that aren't named, such as most elements' outer s, or in no orbital, as between the atoms. At the conduction-band bottom it is so large that the named shells are a poor description. Most metals' empty p shells aren't projected on, so their neighbours' counts and shares take in part of that weight."]}, "run_times": {"this_property": ["Our DFT code, r²SCAN single point with density of states (18 atoms, 96 k-points, 864-point k-mesh for the density of states): 2.3 min on 16 vCPUs (Intel Xeon)."]}}